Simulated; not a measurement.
{"formula": "CuNbO3Cl", "space_group": "P-1", "property": "magnetic ground state among collinear orders", "method": {"name": "r²SCAN", "program": "dft", "known_error": "On insulators without a U in our tests, it told rightly whether a magnet has a net moment or is an antiferromagnet in 124 of 135, missed measured ordered moments by 0.4 μB on average, and gave an order to 9 of 22 that really have none. Its competing phases and elements may have used any of our builds. Put on one zero, their energies agreed within 0.13 meV per atom in nine of ten, but about one magnetic run in fifty ended in another state."}, "notes": ["The moments are spins alone, and a site's is that within a sphere whose radius is about 0.4 of its atom's shortest bond.", "A label such as O2 counts that element's sites, in the structure's order."], "caution": "Some of these results are doubtful; see the notes after them.", "values": {"magnetic_order": "antiferromagnetic", "kind_of_order_is_decided_in_this_method": true, "net_moment_μB_per_formula_unit": 0.0, "site_moments_μB": {"Cu": [0.66, -0.66], "O2": [0.07, -0.07], "Cl": [0.07, -0.07]}, "list_of_orders": [{"order": "the ground state's order (spins opposed in all of the Cu–Cu pairs at 2.95 Å, all at 5.23 Å and all at 5.33 Å)", "energy_meV_per_magnetic_atom": -3.9}, {"order": "spins opposed in all of the Cu–Cu pairs at 2.95 Å, half at 5.23 Å and none at 5.33 Å", "energy_meV_per_magnetic_atom": -2.2}, {"order": "spins opposed in none of the Cu–Cu pairs at 2.95 Å, half at 5.23 Å and all at 5.33 Å", "energy_meV_per_magnetic_atom": -1.6}, {"order": "spins opposed in none of the Cu–Cu pairs at 2.95 Å, half at 5.23 Å and none at 5.33 Å", "energy_meV_per_magnetic_atom": -1.2}, {"order": "parallel spins", "energy_meV_per_magnetic_atom": 0}]}, "structure": {"cell": {"a": 3.848, "b": 6.664, "c": 7.54, "alpha": 65.05, "beta": 80.29, "gamma": 89.37}, "sites": [["Cu", "2i", 0.16, 0.2195, 0.3454], ["Nb", "2i", 0.2002, 0.8093, 0.1793], ["O", "2i", 0.1327, 0.9099, 0.3781], ["O", "2i", 0.1654, 0.5169, 0.3169], ["O", "2i", 0.2757, 0.1305, 0.9068], ["Cl", "2i", 0.3043, 0.701, 0.8567]], "relaxed_in": "r²SCAN", "starting_structure": "a calculated one from the Open Quantum Materials Database"}, "ground_state": {"method": "r²SCAN", "program": "dft", "energy_above_hull_meV_per_atom": 58}, "notes_on_the_results": {"notes": ["By their coarse meshes of k-points, the list's energies can be several meV off.", "Spins are opposed in all of the Cu–Cu pairs at 2.98 Å and in none at 3.85 Å. The spins form alternating (010) layers, 2.6 to 3.4 Å apart.", "This is the lowest state found from 17 collinear starts. The list's distances and energies, per Cu, are from rougher runs with fewer k-points, on the structure relaxed from parallel spins. With the two compared states relaxed and with the full k-points, this state lies 4.6 meV per Cu below parallel spins. The list leaves out further states, from −1.0 up.", "Without a U, the gap in r²SCAN of a compound with moments on an open d shell can be several times too narrow."]}}